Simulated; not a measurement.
{"formula": "Ba4AuGa", "space_group": "P4/mmm", "property": "Bader charges", "method": {"name": "r²SCAN+rVV10, with Bader's analysis of the density", "program": "our DFT code", "known_error": "In our tests on over 100 crystals, our DFT code's and VASP's mean charges of an element differed by 0.01 e in the median, and by about 0.3 e at most, in perchlorates, where our DFT code's match a calculation with all the electrons."}, "notes": ["A Bader charge is not an oxidation state: in a salt it's usually smaller, and in an alloy it also counts how the atoms share the space.", "Our own script averages the atoms' charges, and gives any maximum of the density on a bond between two like atoms of a non-metal or metalloid to those atoms.", "Electrons between the atoms, as in an electride, count as an atom's unless the density has a maximum there.", "The values leave out spin–orbit coupling.", "The remaining notes are on the crystal's structure and ground state.", "r²SCAN+rVV10 can give a metal moments that are too large, or that the real one lacks, and can choose the wrong order."], "structure": {"cell": {"a": 4.055, "c": 15.345}, "sites": [["Ba", "2g", 0, 0, 0.375], ["Ba", "2h", 0.5, 0.5, 0.1213], ["Au", "1a", 0, 0, 0], ["Ga", "1d", 0.5, 0.5, 0.5]], "relaxed_in": "r²SCAN+rVV10", "starting_structure": "a calculated one from the Alexandria database"}, "values": {"mean_charges_e": {"Ba": 0.81, "Au": -1.66, "Ga": -1.56}, "mean_basin_volumes_Å3": {"Ba": 41.1, "Au": 43.6, "Ga": 44.2}}, "ground_state": {"method": "r²SCAN+rVV10", "program": "our DFT code", "energy_above_hull_meV_per_atom": 15, "magnetic_order": "ferromagnetic"}, "run_times": {"this_property": ["Our DFT code, r²SCAN+rVV10 single point with Bader charges, 2 runs (6 atoms, 392 k-points, spin-polarised): 39 to 70 s each on 16 vCPUs (AMD EPYC)."]}}